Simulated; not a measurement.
{"material": "amorphous SiO₂/largely crystalline HfO₂ with an oxide layer of 50% Dy and 50% Zr, at 10.9×10¹⁴ cations/cm²", "family": "thinner and thicker dipole layers between amorphous silica and largely crystalline hafnia", "design": {"dopant": "Dy", "codopant": "Zr", "share": 50, "cations": 12}, "added_cations_1e14_per_cm2": {"Dy": 5.44, "Zr": 5.44}, "method": "Learned potentials made this structure. NEP89 quenched the two films, and PET-MAD relaxed them, and then, with every mass set to 25 u, melted the middle of the stack at 5000 K, held it at 3200 K for 4.5 ps, cooled it to 1400 K in 9 ps and then to 100 K, and relaxed it. r²SCAN in our DFT code at 500 eV (PAW, Γ point, dipole correction) then relaxed it for up to 12 steps, towards 0.12 eV/Å. Atoms tagged 0 stayed where the potentials put them, and those tagged 2 moved as one body. The undoped stacks' and crystalline oxides' values were calculated beforehand in our DFT code, with the same PAW files. A threshold shift is the vacuum step of a blank, which is the same stack with a layer of HfO₂, less this stack's. The learned potential is poor for open 4f shells, so it melted Y in place of Dy, and only the DFT relaxation tells the two apart. There Dy is trivalent, with its 4f electrons held in the core, so their levels are left out of the gap. The blank's layer has as many cations as this one. What HSE06 adds to the blank is taken from a blank with eight. No cell was tested for whether bonds still join the silica to the hafnia.", "check_against_measurements": "At this dose the method failed its check. With La, Al and Y, mean shifts from the blank were 0.37 V off, where predicting no shift gives 0.29, though the three came out in the measured order. From the stack with no layer, which wasn't the check's zero, they were 0.20 V off. The measured values were interpolated or scaled from other doses, and the other elements and quantities are unchecked at this one. Measured with Dy alone, in other stacks: about −0.25 V from a 1 nm cap, of which an unknown share reached the interface (Van Elshocht et al., Journal of Vacuum Science and Technology B 27, 209, 2009). No measured shift was compared for Zr.", "limits": "There is no silicon channel, gate metal or fixed charge, and the layer was put at the interface by hand. The potentials have no explicit long-range electrostatics. PET-MAD's energies favour large dipoles more than r²SCAN's do, so it probably exaggerates differences between layers. The slab's free faces can set its gap. The melt's height is fixed by an assumed volume for each oxide, which the added thickness mostly repeats.", "note": "This is one small glass. Its step scatters from glass to glass by 0.6 to 1.2 V, depending on the layer, so only the mean of many is a prediction. A state's shares are as our DFT code divides it among the atoms, and another division would give other shares.", "caution": "Some of these results are doubtful; see the notes after them.", "zero_of_the_shifts": "The blank only adds HfO₂ to HfO₂, which should shift nothing, yet its vacuum step lies 0.41 ± 0.05 V from that of the stack with no layer, for an unknown cause. So the zero of these shifts is unsure by about that much, and those from the blank were mostly more negative than the measured ones. This layer's mean shift is negative from the blank and positive from the stack with no layer, so the calculation doesn't show which way it moves a threshold.", "threshold_shift_of_all_cells_V": {"mean": -0.297, "standard_error": 0.068, "cells": 128, "mean_from_the_stack_with_no_layer": 0.113}, "r2SCAN": {"vacuum_step_hafnia_less_silica_eV": -0.819, "slab_gap_eV": 4.002, "highest_filled_state_shares": {"O": 0.95, "Si": 0.0, "Hf": 0.05, "Zr": 0.0, "Dy": 0.0}, "lowest_empty_state_shares": {"O": 0.42, "Si": 0.0, "Hf": 0.46, "Zr": 0.02, "Dy": 0.1}, "threshold_shift_V": -0.619, "largest_force_left_eV_per_angstrom": 0.085, "dopants": {"Dy": {"effective_coordination_number": 5.28, "oxygen_bond_angstrom": 2.253, "share_of_its_oxygens_on_Si": 0.27, "share_of_its_oxygens_on_Hf": 0.53}, "Zr": {"effective_coordination_number": 5.45, "oxygen_bond_angstrom": 2.1, "share_of_its_oxygens_on_Si": 0.1, "share_of_its_oxygens_on_Hf": 0.63}}, "Si_O_Si_bridges": 44, "oxygens_on_one_Si": 8, "O_O_bonds": 0}, "structure_from_the_learned_potentials": {"cell_angstrom": [10.5, 10.5, 31.0], "elements": "O Si Si O O Si Si O O Si O O O O O O Si Si O O O O O Si O O O O O Si O O Si Si Si O O O O O Si O Si O O Si O Si O O O O O O Si Si Si O Si O Si O O O O O Si Si Si O O O O O Hf O O O O O Hf O Hf O Hf O O O O Hf O O O O O Hf O Hf Hf O Hf O O Hf Hf O O O O Hf O O Hf O O Hf Hf O Hf Hf O Hf Hf O O O Hf O O O O Hf O Hf O O Hf Hf O O O O O O O O O Zr Zr Dy Dy Zr Zr Zr O Dy O Zr O O O Dy O O O O O O O Dy O Dy O O O O O", "tags": "100010010110110111110011000011111010011100101100100110011100101100100111222212212121221211222221122221211212112212211212111111212112211222111111111111111111111111111111111111111", "positions_angstrom": [[2.202, 4.741, 10.246], [0.858, 0.258, 6.79], [0.683, 7.931, 6.442], [0.767, 7.976, 8.072], [8.687, 9.298, 12.368], [5.648, 7.048, 6.696], [1.409, 3.101, 6.855], [4.826, 5.782, 12.874], [6.904, 7.275, 5.644], [4.856, 9.77, 13.188], [2.091, 8.708, 10.214], [8.52, 2.298, 8.317], [5.115, 3.569, 11.356], [2.451, 6.973, 12.254], [2.857, 6.079, 8.162], [5.944, 8.591, 13.44], [3.228, 5.965, 13.263], [4.44, 2.746, 10.106], [0.858, 8.992, 12.559], [3.478, 9.344, 12.447], [10.346, 3.455, 6.597], [1.143, 9.414, 5.908], [3.992, 2.976, 14.747], [10.078, 9.834, 11.827], [4.306, 6.373, 6.04], [8.108, 4.556, 7.096], [7.948, 8.412, 7.729], [8.141, 2.042, 5.844], [0.623, 2.875, 11.134], [7.933, 2.766, 9.761], [9.526, 5.859, 11.996], [0.32, 6.055, 14.888], [5.433, 5.164, 11.496], [8.178, 8.204, 6.108], [6.214, 0.483, 10.584], [1.36, 10.481, 8.313], [1.685, 6.778, 5.914], [2.983, 2.216, 10.551], [7.545, 1.437, 10.602], [3.334, 6.568, 14.739], [8.206, 0.493, 6.398], [6.148, 6.028, 7.845], [0.262, 2.363, 12.638], [6.993, 0.261, 7.493], [2.502, 4.533, 13.164], [2.262, 8.506, 11.805], [1.627, 2.932, 8.442], [8.802, 3.104, 6.921], [10.211, 9.596, 10.205], [5.395, 8.51, 7.426], [6.852, 3.969, 9.347], [8.829, 3.702, 10.717], [4.61, 5.951, 10.306], [9.749, 0.4, 6.912], [2.838, 5.842, 6.568], [1.768, 3.174, 10.066], [8.493, 5.296, 10.935], [7.011, 5.456, 11.648], [6.639, 9.308, 8.161], [1.596, 1.596, 6.222], [2.5, 3.35, 14.305], [2.412, 4.269, 6.282], [6.411, 9.591, 9.746], [5.223, 1.412, 9.694], [9.667, 7.594, 5.918], [8.064, 9.692, 5.403], [3.486, 5.223, 9.373], [0.899, 9.18, 9.163], [7.376, 5.182, 8.413], [8.383, 5.97, 9.434], [10.235, 0.847, 12.369], [4.205, 3.822, 8.89], [4.542, 6.584, 23.786], [4.212, 8.334, 25.597], [3.063, 10.084, 25.171], [7.021, 4.834, 25.55], [0.478, 4.883, 21.918], [9.465, 8.337, 25.594], [7.063, 10.088, 23.591], [5.762, 4.823, 21.879], [0.4, 1.334, 24.064], [0.05, 7.674, 17.081], [5.656, 4.834, 24.072], [3.95, 0.025, 20.973], [3.066, 3.084, 25.168], [1.768, 4.84, 25.547], [9.092, 0.894, 18.021], [7.069, 6.578, 23.589], [4.688, 7.366, 16.804], [9.69, 8.639, 20.433], [4.539, 3.084, 23.778], [4.538, 10.087, 23.786], [9.791, 6.588, 23.781], [1.767, 1.334, 25.537], [9.464, 4.84, 25.597], [4.638, 8.422, 20.296], [5.878, 4.821, 15.718], [8.319, 6.585, 25.174], [5.654, 1.337, 24.075], [9.462, 1.33, 25.592], [8.318, 3.086, 25.179], [9.342, 2.754, 20.234], [1.814, 3.088, 23.584], [4.525, 5.026, 20.173], [9.25, 5.398, 13.952], [7.07, 3.085, 23.592], [8.433, 8.765, 18.748], [9.79, 3.088, 23.788], [7.414, 6.55, 16.989], [4.342, 1.188, 19.41], [9.784, 10.085, 23.776], [7.023, 8.334, 25.542], [0.162, 1.943, 18.953], [1.814, 10.082, 23.584], [1.818, 6.584, 23.584], [7.603, 0.158, 19.187], [1.904, 6.638, 21.454], [4.208, 1.339, 25.596], [9.805, 5.022, 20.143], [3.066, 6.584, 25.172], [8.634, 10.32, 20.801], [4.322, 9.287, 16.897], [6.984, 6.503, 21.492], [9.375, 5.065, 18.204], [4.503, 0.912, 17.378], [6.834, 9.032, 16.021], [0.405, 4.839, 24.07], [5.774, 6.702, 19.912], [1.771, 8.336, 25.541], [5.16, 4.512, 18.291], [3.384, 9.083, 18.708], [8.318, 10.084, 25.173], [7.02, 1.339, 25.552], [1.945, 10.151, 21.3], [5.898, 8.227, 21.922], [4.211, 4.83, 25.591], [0.404, 8.338, 24.066], [5.652, 8.336, 24.072], [3.018, 8.336, 21.593], [3.017, 4.946, 21.601], [8.852, 6.934, 21.03], [2.388, 8.904, 16.428], [0.973, 1.365, 21.948], [0.871, 9.429, 19.602], [5.766, 9.725, 19.039], [8.135, 6.984, 14.421], [4.573, 10.363, 14.687], [1.772, 7.804, 18.305], [8.527, 8.129, 16.864], [5.516, 1.753, 15.567], [3.772, 5.186, 16.532], [7.771, 9.562, 14.148], [7.064, 4.606, 17.298], [2.004, 3.139, 21.278], [2.052, 1.327, 19.677], [6.012, 6.93, 15.035], [7.136, 2.597, 16.887], [0.311, 4.89, 16.741], [3.265, 6.678, 19.757], [0.586, 6.796, 19.85], [8.874, 4.361, 15.738], [0.901, 8.191, 15.053], [7.478, 0.971, 14.6], [1.932, 5.917, 17.504], [0.537, 8.471, 21.977], [7.81, 4.783, 20.478], [5.651, 0.252, 12.096], [3.924, 2.993, 20.32], [0.187, 2.821, 17.186], [7.495, 2.893, 21.326], [1.584, 2.191, 13.621], [8.965, 2.1, 15.875], [9.472, 9.323, 15.26], [6.343, 1.664, 19.951], [9.734, 3.263, 13.511], [1.936, 4.009, 15.686], [1.032, 3.786, 19.638]]}, "structure_after_r2SCAN": {"cell_angstrom": [10.5, 10.5, 31.0], "elements": "O Si Si O O Si Si O O Si O O O O O O Si Si O O O O O Si O O O O O Si O O Si Si Si O O O O O Si O Si O O Si O Si O O O O O O Si Si Si O Si O Si O O O O O Si Si Si O O O O O Hf O O O O O Hf O Hf O Hf O O O O Hf O O O O O Hf O Hf Hf O Hf O O Hf Hf O O O O Hf O O Hf O O Hf Hf O Hf Hf O Hf Hf O O O Hf O O O O Hf O Hf O O Hf Hf O O O O O O O O O Zr Zr Dy Dy Zr Zr Zr O Dy O Zr O O O Dy O O O O O O O Dy O Dy O O O O O", "tags": "100010010110110111110011000011111010011100101100100110011100101100100111222212212121221211222221122221211212112212211212111111212112211222111111111111111111111111111111111111111", "positions_angstrom": [[2.17, 4.709, 10.226], [0.858, 0.258, 6.79], [0.683, 7.931, 6.442], [0.767, 7.976, 8.072], [8.65, 9.133, 12.22], [5.648, 7.048, 6.696], [1.409, 3.101, 6.855], [4.744, 5.749, 12.864], [6.904, 7.275, 5.644], [4.881, 9.66, 13.096], [2.134, 8.748, 10.148], [8.52, 2.298, 8.317], [5.129, 3.552, 11.34], [2.412, 6.871, 12.011], [2.857, 6.079, 8.162], [5.982, 8.49, 13.28], [3.1, 5.903, 13.115], [4.437, 2.735, 10.099], [0.856, 8.898, 12.467], [3.479, 9.219, 12.417], [10.346, 3.455, 6.597], [1.143, 9.414, 5.908], [4.084, 2.769, 14.271], [10.046, 9.714, 11.772], [4.306, 6.373, 6.04], [8.108, 4.556, 7.096], [7.948, 8.412, 7.729], [8.141, 2.042, 5.844], [0.569, 2.736, 11.04], [7.929, 2.767, 9.76], [9.529, 5.851, 11.959], [0.362, 5.826, 14.746], [5.409, 5.15, 11.497], [8.178, 8.204, 6.108], [6.204, 0.478, 10.553], [1.36, 10.481, 8.313], [1.685, 6.778, 5.914], [2.986, 2.21, 10.561], [7.526, 1.437, 10.591], [3.016, 6.577, 14.549], [8.206, 0.493, 6.398], [6.148, 6.028, 7.845], [0.239, 2.227, 12.552], [6.993, 0.261, 7.493], [2.455, 4.436, 12.989], [2.266, 8.441, 11.712], [1.627, 2.932, 8.442], [8.802, 3.104, 6.921], [10.185, 9.551, 10.153], [5.395, 8.51, 7.426], [6.852, 3.969, 9.347], [8.808, 3.71, 10.723], [4.594, 5.928, 10.299], [9.749, 0.4, 6.912], [2.838, 5.842, 6.568], [1.755, 3.137, 10.057], [8.469, 5.306, 10.924], [6.986, 5.458, 11.666], [6.639, 9.308, 8.161], [1.596, 1.596, 6.222], [2.573, 3.207, 14.083], [2.412, 4.269, 6.282], [6.41, 9.58, 9.737], [5.215, 1.406, 9.66], [9.667, 7.594, 5.918], [8.064, 9.692, 5.403], [3.461, 5.203, 9.372], [0.899, 9.18, 9.163], [7.376, 5.182, 8.413], [8.361, 5.984, 9.433], [10.167, 0.722, 12.333], [4.192, 3.81, 8.886], [4.528, 6.522, 23.458], [4.198, 8.272, 25.269], [3.05, 10.022, 24.843], [7.007, 4.772, 25.223], [0.471, 4.818, 21.596], [9.451, 8.275, 25.266], [7.05, 10.026, 23.263], [5.787, 4.745, 21.555], [0.386, 1.273, 23.737], [0.104, 7.58, 16.814], [5.643, 4.772, 23.744], [3.961, -0.058, 20.683], [3.053, 3.022, 24.841], [1.755, 4.778, 25.219], [9.109, 0.814, 17.784], [7.056, 6.516, 23.261], [4.684, 7.307, 16.473], [9.676, 8.532, 20.114], [4.526, 3.022, 23.45], [4.524, 10.025, 23.458], [9.777, 6.526, 23.453], [1.753, 1.273, 25.209], [9.45, 4.778, 25.27], [4.62, 8.357, 20.0], [5.896, 4.693, 15.511], [8.306, 6.523, 24.846], [5.641, 1.275, 23.748], [9.448, 1.268, 25.265], [8.304, 3.024, 24.851], [9.307, 2.734, 19.96], [1.8, 3.026, 23.257], [4.501, 4.972, 19.881], [9.262, 5.233, 13.875], [7.056, 3.023, 23.265], [8.458, 8.664, 18.438], [9.776, 3.027, 23.461], [7.342, 6.45, 16.843], [4.308, 1.131, 19.138], [9.77, 10.023, 23.448], [7.009, 8.272, 25.215], [0.164, 1.824, 18.743], [1.8, 10.02, 23.256], [1.805, 6.522, 23.256], [7.584, 0.041, 18.878], [1.879, 6.581, 21.146], [4.195, 1.277, 25.269], [9.763, 4.941, 19.849], [3.052, 6.522, 24.844], [8.615, 10.206, 20.486], [4.35, 9.251, 16.65], [6.96, 6.44, 21.156], [9.449, 5.031, 17.911], [4.508, 0.871, 17.121], [6.898, 8.925, 15.822], [0.391, 4.777, 23.742], [5.736, 6.638, 19.6], [1.757, 8.275, 25.213], [5.113, 4.421, 18.034], [3.364, 9.056, 18.451], [8.304, 10.022, 24.845], [7.006, 1.277, 25.224], [1.946, 10.076, 21.002], [5.906, 8.159, 21.599], [4.197, 4.768, 25.264], [0.39, 8.276, 23.738], [5.638, 8.274, 23.745], [3.005, 8.267, 21.307], [3.011, 4.898, 21.307], [8.846, 6.812, 20.748], [2.404, 8.836, 16.195], [0.938, 1.303, 21.6], [0.85, 9.376, 19.301], [5.756, 9.598, 18.688], [8.258, 6.885, 14.414], [4.626, 10.243, 14.597], [1.779, 7.766, 18.043], [8.586, 7.942, 16.576], [5.555, 1.737, 15.36], [3.812, 5.191, 16.325], [7.805, 9.53, 14.017], [7.098, 4.503, 17.137], [2.002, 3.091, 20.996], [2.095, 1.247, 19.38], [6.11, 6.823, 14.849], [7.142, 2.48, 16.767], [0.435, 4.712, 16.558], [3.241, 6.635, 19.46], [0.561, 6.736, 19.553], [8.826, 4.211, 15.603], [0.991, 8.014, 14.834], [7.477, 0.932, 14.427], [1.963, 5.823, 17.291], [0.524, 8.399, 21.658], [7.709, 4.731, 19.964], [5.615, 0.216, 12.043], [3.93, 2.927, 20.076], [0.245, 2.67, 16.96], [7.407, 2.877, 20.975], [1.581, 2.062, 13.48], [8.971, 1.981, 15.728], [9.517, 9.25, 15.038], [6.33, 1.539, 19.674], [9.726, 3.135, 13.42], [2.13, 3.838, 15.524], [1.02, 3.694, 19.341]]}, "notes_on_the_results": {"known_limit": "Where our DFT code holds a lanthanide's 4f shell in the core, it uses pslibrary's PAW files with an added f projector. That projector was set by agreement with VASP, so a repeat in VASP isn't wholly independent. "}, "run_times": ["melt and quench of 2 cells with the learned potential PET-MAD, 64 runs (177 atoms): 2,281 to 5,021 s each on 4 vCPUs (AMD EPYC, Intel Xeon).", "r²SCAN relaxation in our DFT code, 128 runs (177 atoms): 111 to 1,542 s each on 16 vCPUs (AMD EPYC, Intel Xeon).", "HSE06 single point in our DFT code, 4 runs (177 atoms): 526 to 774 s each on 16 vCPUs (AMD EPYC)."]}